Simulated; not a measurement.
{"material": "Pm-3m FeNi₃(110) on Fm-3m HgPo(110)", "family": "joints between two conductors", "design": {"substrate": "HgPo", "film": "FeNi3", "fit": 1}, "method": "One abrupt interface between two stoichiometric slabs in vacuum, at 0 K, with the film strained to the substrate. Indices are on the axes of each space group's standard setting. Each crystal was relaxed beforehand in r²SCAN+rVV10 in VASP. The learned potential PET-MAD ranked its faces and endings, and with D3 chose the arrangement, and but for magnetic metals and some other magnets set the film's thinning and inner displacements and each slab's far face, which DFT holds as they are. r²SCAN+rVV10 in our DFT code (PAW, 480 eV, dipole correction) relaxed up to 6 Å on each side of the interface, and the same atoms of each slab alone, for up to three pairs of endings. The values are those of the pair with the highest work of separation less the cost of its two cuts, which is the potential's less what the bare slabs gain in DFT.", "check_against_measurements": {"summary": "The works were compared with published values for 30 pairs. The 6 pairs of solid elements, whose values rest on estimated surface energies, were 0.27 J/m² off (root mean square), but the 24 of a metal on a carbide, nitride or boride, mostly measured as liquid drops and then raised by 28% (the median by which the solid metals' calculated surface energies exceed their liquids' measured surface tensions), were 1.3 J/m² too high on average, and their differences hardly beat predicting none (1.15 against 1.26 J/m²). The work functions of 41 faces, nearly all of elements, were 0.31 eV off, and 0.11 eV too low on average. Works between other compounds, and the distance, are unchecked. About a fifth of the library was added after this comparison: most of its magnets, ordered alloys and semimetals, every crystal of over 24 atoms, and those with Pr, Nd or a noble gas.", "properties": {"work of separation": {"bar": "missed, with an error in a change of 1.18 J/m², against a bar of 0.45 and 1.44 for predicting no change", "least_change_taken_as_resolved": "1.45 J/m²"}, "contact potential": {"bar": "missed, with an error in a change of 0.41 eV, against a bar of 0.30 and 0.82 for predicting no change", "least_change_taken_as_resolved": "0.45 eV"}}}, "warnings": ["Nothing tests how far the two crystals would react in time, or whether this interface could be grown. Other faces, endings or oxygen contents can give very different values."], "substrate": {"formula": "HgPo", "space_group": "Fm-3m", "lattice_lengths_A": [6.222, 6.222, 6.222], "face": "(110)", "cells_in_the_ending": 1, "outer_planes_before_relaxing": "HgPo, HgPo at 2.2 Å", "on_the_relaxed_bare_face": "each element's outermost atom lies at a depth of 0.0 Å for Po and 0.3 Å for Hg", "bare_work_function_eV": 4.75}, "film": {"formula": "FeNi3", "space_group": "Pm-3m", "lattice_lengths_A": [3.505, 3.505, 3.505], "face": "(110)", "cells_in_the_ending": 1, "outer_planes_before_relaxing": "Ni₂, FeNi at 1.2 Å, Ni₂ at 2.5 Å", "on_the_relaxed_bare_face": "each element's outermost atom lies at a depth of 0.0 Å for Ni and 1.1 Å for Fe", "note": "The lattice lengths are the unstrained crystal's, and the bare levels the strained film's.", "bare_work_function_eV": 4.3}, "fit": "3 cells of FeNi₃(110) on 2 of HgPo(110), with [1-11] along [001], in 54.8 Å² and 84 atoms; the film is strained by +2.5% and +2.5% in the plane and −2.8% along its normal", "values": {"work_of_separation_J_per_m2": 2.64, "shortest_distance_across_A": 2.53, "contact_potential_eV": -0.45}, "standard_errors": {"work_of_separation_J_per_m2": 0.19, "contact_potential_eV": 0.11, "shortest_distance_across_A": 0.02}, "definitions": {"work_of_separation_J_per_m2": "The energy to part the interface into two relaxed slabs, with the film still strained.", "shortest_distance_across_A": "The shortest distance between an atom of the substrate and one of the film.", "contact_potential_eV": "The film's work function less the substrate's, on the bare faces that join.", "standard_errors": "Rough allowances for tied endings, a field in a slab, charge in r²SCAN's bands or a semimetal's gap on the k-mesh. They aren't statistical, and leave out the method's own error."}, "search": ["the learned potential PET-MAD, with D3's dispersion, relaxed 32 placings of 2 pairs of endings, and has a work of separation of 2.75 J/m² for this one", "HgPo ends, before relaxing and in one cell of its face, in HgPo, HgPo at 2.2 Å", "FeNi₃ ends, before relaxing and in one cell of its face, in Ni₂, FeNi at 1.2 Å, Ni₂ at 2.5 Å", "the potential has no spin, and was given Cr in place of Fe", "in the search, ferromagnetic FeNi₃ kept its bulk's structure throughout"], "other_endings": ["in the same DFT with FeNi₃ ending in FeNi, Ni₂ at 1.2 Å, FeNi at 2.5 Å, which ranks 0.32 J/m² behind: contact potential −0.66 eV and work of separation 2.27 J/m², with a bare work function of 4.09 eV for FeNi₃ and Ni–Hg nearest across (its joined cell's furthest atom, of Po, moved 2.22 Å; less sure, for a rearranged joined cell)", "another pair of endings ties with the first, in this ranking or in the potential's alone, so its values could have come first"], "bonding": "shortest distance across 2.53 Å (Ni–Hg, the film's atom first); contacts within 1.17 times their covalent radii and 0.7 Å of both atoms' shortest: Ni–Hg 12.8 per nm² at 2.53–2.87 Å, Ni–Po 16.4 per nm² at 2.57–2.89 Å, Fe–Hg 1.8 per nm² at 2.83 Å, Fe–Po 1.8 per nm² at 2.84 Å", "structure": {"cell_A": [[0.0, 6.222, 0.0], [-8.8, 0.0, 0.0], [0.0, 0.0, 38.4]], "symbols": "Hg Po Hg Po Hg Po Hg Po Hg Po Hg Po Hg Po Hg Po Hg Po Hg Po Hg Po Hg Po Fe Ni Ni Ni Fe Ni Ni Ni Fe Ni Ni Ni Fe Ni Ni Ni Fe Ni Ni Ni Fe Ni Ni Ni Fe Ni Ni Ni Fe Ni Ni Ni Fe Ni Ni Ni Fe Ni Ni Ni Fe Ni Ni Ni Fe Ni Ni Ni Fe Ni Ni Ni Fe Ni Ni Ni Fe Ni Ni Ni", "substrate_atoms": 24, "positions_from_the_learned_potential_A": [[-2.22, 3.12, 7.31], [-2.23, 0.0, 7.25], [-4.42, 0.0, 9.33], [-4.42, 3.11, 9.57], [-2.21, 3.11, 11.66], [-2.19, 0.0, 11.65], [-4.43, 0.01, 13.82], [-4.49, 3.13, 13.81], [-2.42, 3.09, 15.97], [-2.41, 0.01, 16.11], [-3.66, 0.02, 18.68], [-5.39, 3.51, 18.66], [-6.62, 3.12, 7.31], [-6.63, 0.0, 7.25], [-0.02, 0.0, 9.33], [-0.02, 3.11, 9.57], [-6.61, 3.11, 11.66], [-6.59, 0.0, 11.65], [-0.07, 0.0, 13.8], [-0.1, 3.12, 13.85], [-6.77, 3.08, 15.94], [-6.79, 6.22, 15.97], [-7.9, 0.22, 18.62], [-0.88, 3.63, 18.74], [-3.74, 5.92, 31.15], [-2.27, 1.77, 31.15], [-4.47, 1.77, 29.95], [-5.94, 5.92, 29.95], [-5.2, 3.84, 28.74], [-3.74, 5.92, 28.74], [-5.94, 5.92, 27.54], [-4.47, 1.77, 27.54], [-3.74, 5.92, 26.33], [-5.2, 3.84, 26.33], [-4.47, 1.77, 25.13], [-5.94, 5.92, 25.13], [-5.2, 3.84, 23.92], [-3.74, 5.92, 23.92], [-5.94, 5.92, 22.72], [-4.47, 1.77, 22.72], [-3.74, 5.92, 21.51], [-5.2, 3.84, 21.51], [-4.47, 1.77, 20.31], [-5.94, 5.92, 20.31], [-6.67, 1.77, 31.15], [-5.2, 3.84, 31.15], [-7.4, 3.84, 29.95], [-0.07, 1.77, 29.95], [-8.14, 5.92, 28.74], [-6.67, 1.77, 28.74], [-0.07, 1.77, 27.54], [-7.4, 3.84, 27.54], [-6.67, 1.77, 26.33], [-8.14, 5.92, 26.33], [-7.4, 3.84, 25.13], [-0.07, 1.77, 25.13], [-8.14, 5.92, 23.92], [-6.67, 1.77, 23.92], [-0.07, 1.77, 22.72], [-7.4, 3.84, 22.72], [-6.67, 1.77, 21.51], [-8.14, 5.92, 21.51], [-7.4, 3.84, 20.31], [-0.07, 1.77, 20.31], [-0.8, 3.84, 31.15], [-8.14, 5.92, 31.15], [-1.54, 5.92, 29.95], [-3.0, 3.84, 29.95], [-2.27, 1.77, 28.74], [-0.8, 3.84, 28.74], [-3.0, 3.84, 27.54], [-1.54, 5.92, 27.54], [-0.8, 3.84, 26.33], [-2.27, 1.77, 26.33], [-1.54, 5.92, 25.13], [-3.0, 3.84, 25.13], [-2.27, 1.77, 23.92], [-0.8, 3.84, 23.92], [-3.0, 3.84, 22.72], [-1.54, 5.92, 22.72], [-0.8, 3.84, 21.51], [-2.27, 1.77, 21.51], [-1.54, 5.92, 20.31], [-3.0, 3.84, 20.31]], "relaxed_positions_A": [[-2.22, 3.12, 7.31], [-2.23, 0.0, 7.25], [-4.42, 0.0, 9.33], [-4.42, 3.11, 9.57], [-2.21, 3.11, 11.66], [-2.19, 0.0, 11.65], [-4.41, 0.02, 13.76], [-4.52, 3.13, 13.82], [-2.38, 3.09, 15.93], [-2.44, 0.03, 16.08], [-3.65, 0.07, 18.65], [-5.36, 3.5, 18.71], [-6.62, 3.12, 7.31], [-6.63, 0.0, 7.25], [-0.02, 0.0, 9.33], [-0.02, 3.11, 9.57], [-6.61, 3.11, 11.66], [-6.59, 0.0, 11.65], [-0.04, 0.01, 13.74], [-0.12, 3.13, 13.84], [-6.74, 3.07, 15.92], [-6.84, 6.23, 16.03], [-7.96, 0.18, 18.66], [-0.91, 3.57, 18.7], [-3.73, 5.92, 31.19], [-2.27, 1.77, 31.19], [-4.47, 1.77, 29.99], [-5.93, 5.92, 29.99], [-5.2, 3.85, 28.78], [-3.73, 5.92, 28.78], [-5.93, 5.92, 27.58], [-4.47, 1.77, 27.58], [-3.73, 5.92, 26.37], [-5.2, 3.85, 26.37], [-4.47, 1.77, 25.16], [-5.94, 5.92, 25.14], [-5.21, 3.85, 23.92], [-3.73, 5.92, 23.93], [-5.93, 5.93, 22.7], [-4.47, 1.77, 22.74], [-3.71, 5.91, 21.45], [-5.21, 3.83, 21.53], [-4.46, 1.76, 20.38], [-5.88, 5.87, 20.28], [-6.67, 1.77, 31.19], [-5.2, 3.85, 31.19], [-7.4, 3.85, 29.99], [-0.07, 1.77, 29.99], [-8.13, 5.92, 28.78], [-6.67, 1.77, 28.78], [-0.07, 1.77, 27.58], [-7.4, 3.85, 27.58], [-6.67, 1.77, 26.37], [-8.13, 5.92, 26.37], [-7.4, 3.85, 25.15], [-0.07, 1.77, 25.16], [-8.13, 5.92, 23.9], [-6.66, 1.77, 23.92], [-0.06, 1.78, 22.75], [-7.4, 3.85, 22.72], [-6.67, 1.76, 21.41], [-8.11, 5.94, 21.48], [-7.44, 3.87, 20.3], [-0.11, 1.77, 20.38], [-0.8, 3.85, 31.19], [-8.13, 5.92, 31.19], [-1.54, 5.92, 29.99], [-3.0, 3.85, 29.99], [-2.27, 1.77, 28.78], [-0.8, 3.85, 28.78], [-3.0, 3.85, 27.58], [-1.54, 5.92, 27.58], [-0.8, 3.85, 26.37], [-2.27, 1.77, 26.37], [-1.53, 5.92, 25.15], [-3.0, 3.85, 25.15], [-2.26, 1.77, 23.91], [-0.81, 3.85, 23.94], [-3.01, 3.84, 22.72], [-1.53, 5.93, 22.71], [-0.82, 3.85, 21.52], [-2.27, 1.75, 21.5], [-1.48, 5.89, 20.27], [-3.04, 3.83, 20.29]], "largest_force_eV_per_A": 0.052}, "run_times": ["structure search with the learned potential PET-MAD and D3 (84 atoms): 153 s on 16 vCPUs (AMD EPYC).", "r²SCAN+rVV10 relaxation of a slab in our DFT code, 3 runs (24 to 84 atoms): 151 to 5,607 s each on 16 vCPUs (AMD EPYC, Intel Xeon).", "r²SCAN+rVV10 single point of a slab in our DFT code, 2 runs (84 atoms): 1,532 to 1,854 s each on 60 vCPUs (Intel Xeon).", "r²SCAN+rVV10 single point of a slab in our DFT code (24 atoms): 170 s on 16 vCPUs (Intel Xeon).", "r²SCAN+rVV10 relaxation of a slab in our DFT code, 2 runs (60 atoms): 203 to 331 s each on 16 vCPUs (Intel Xeon).", "r²SCAN+rVV10 single point of a slab in our DFT code, 2 runs (60 atoms): 335 to 862 s each on 16 vCPUs (AMD EPYC, Intel Xeon)."]}